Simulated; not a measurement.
{"formula": "Mg2Al3MoS8", "space_group": "R-3m", "property": "altermagnetism and spin splitting", "method": {"name": "r²SCAN", "program": "dft", "known_error": "Its classing of a given order agreed with a second analysis for all 137 antiferromagnets in our tests, so it is as sure as the calculated order and structure."}, "notes": ["The remaining notes are on the crystal's structure and ground state.", "r²SCAN can choose the wrong magnetic order, or give one to a crystal that really has none."], "caution": "The crystal's structure or ground state is in some doubt; see the notes after the results.", "structure": {"cell": {"a": 7.205, "c": 18.006}, "sites": [["Mg", "6c", 0, 0, 0.3735], ["Al", "9d", 0.5, 0, 0.5], ["Mo", "3a", 0, 0, 0], ["S", "6c", 0, 0, 0.2381], ["S", "18h", 0.1527, 0.8473, 0.0901]], "relaxed_in": "r²SCAN", "starting_structure": "a calculated one from the Alexandria database"}, "values": {"is_altermagnet": false, "largest_spin_moment_within_a_sphere_μB": 1.99}, "ground_state": {"method": "r²SCAN", "program": "dft", "energy_above_hull_meV_per_atom": 61, "magnetic_order": "antiferromagnetic"}, "notes_on_the_results": {"notes": ["In the calculated order, spins are parallel out to 7.21 Å, and opposed in all of the Mo–Mo pairs at 7.30 Å and in all at 10.26 Å. The real crystal's pattern can be another.", "It isn't an altermagnet, since a translation takes one spin's atoms to the other's, which makes the two spins' bands the same at every k-point. None of the orders that were searched is one.", "The remaining notes are on the crystal's structure and ground state.", "Without a U, the gap in r²SCAN of a compound with moments on an open d shell can be several times too narrow."]}}